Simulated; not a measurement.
{"formula": "BiSBr", "space_group": "Pnma", "property": "relaxed structure and ground state", "method": {"name": "MS2", "program": "VASP 6.6.1", "in_general": "The crystal is relaxed with density functional theory in VASP, a plane-wave PAW code, using MS2, a meta-GGA functional, with spin. DFT starts from a learned potential's guess (PET-MAD or PET-OMat) where that lies near the starting structure, and from the starting structure too where the guess goes far. A few collinear magnetic orders are tried wherever a moment survives, and the relaxation keeps the starting symmetry unless such an order lowers it. All this is at 0 K, for perfectly ordered crystals, without zero-point energy, spin–orbit coupling, a Hubbard U or long-range dispersion forces. VASP gives the energies, forces and stresses, and our own optimiser moves the atoms and the cell, with the stress corrected for the finite cutoff. In our tests, runs on one structure settled in states up to 0.17 eV per atom apart, and volumes were up to 8% too small.", "caveats": ["Spin–orbit coupling, which is left out, may narrow this gap. In our tests on 266 insulators with bismuth, pooled over methods from PBE and r²SCAN to hybrids and G₀W₀, it took 0.45 eV off the gap in the median, and up to 1.7."]}, "values": {"volume_Å3_per_atom": 28.36, "density_g_per_cm3": 6.26, "formation_energy_eV_per_atom": -0.559, "band_gap_eV": 2.25, "least_direct_gap_eV": 2.28, "magnetic_order": "none"}, "structure": {"cell": {"a": 8.227, "b": 4.034, "c": 10.253}, "sites": [["Bi", "4c", 0.1282, 0.25, 0.1311], ["S", "4c", 0.3305, 0.25, 0.4554], ["Br", "4c", 0.0237, 0.25, 0.6861]], "relaxed_in": "MS2", "starting_structure": "a calculated one from the Materials Project", "before_relaxation": {"space_group": "Pnma", "cell": {"a": 8.39, "b": 4.085, "c": 10.011}, "sites": [["Bi", "4c", 0.128, 0.25, 0.1326], ["S", "4c", 0.3347, 0.25, 0.4524], ["Br", "4c", 0.0126, 0.25, 0.6789]]}}, "notes_on_the_results": {"notes": ["Relaxed BiSBr: space group Pnma, 12 atoms in the primitive cell, 28.36 Å³ per atom, 6.26 g/cm³", "Neighbours: Bi has 3 S (1 at 2.61 and 2 at 2.73 Å) and 4 Br (2 at 3.02 and 2 at 3.55 Å). S has 3 Bi (1 at 2.61 and 2 at 2.73 Å). Br has 4 Bi (2 at 3.02 and 2 at 3.55 Å, the nearest two 84° apart). The shortest Bi–Bi distance is 3.97 Å.", "The strongest bonds, judged by their lengths, form chains, and the shortest contact between those is S–Br at 3.46 Å.", "Formation energy: −0.559 eV per atom, from rhombohedral Bi (space group R-3m), orthorhombic S₈ (space group Fddd) and solid Br₂ (space group Cmce).", "Magnetism: no moments survive from a start with parallel spins.", "Band gap (MS2): 2.25 eV, indirect, from a point near k = (0, 0.19, 0) to Γ. At their nearest, the two edges' k-points lie 0.30 Å⁻¹ apart. The least direct gap is 2.28 eV, at a point near k = (0.18, 0, 0.25). Spin–orbit coupling, which is left out, may narrow this gap. In our tests on 266 insulators with bismuth, pooled over methods from PBE and r²SCAN to hybrids and G₀W₀, it took 0.45 eV off the gap in the median, and up to 1.7. Here k is in the reciprocal axes of the conventional cell."]}, "run_times": {"this_calculation": ["VASP, MS2 single point (12 atoms, 16 k-points, spin-polarised, light settings): 3.8 min on 4 vCPUs (AMD EPYC).", "The learned potential PET-OMat, finite-difference Hessian to precondition DFT's relaxation, 2 runs (12 atoms): 12 to 13 s each on 4 vCPUs (AMD EPYC).", "VASP, MS2 relaxation (12 atoms, 16 k-points, 5 steps): 8.6 min on 4 vCPUs (AMD EPYC).", "VASP, MS2 relaxation (12 atoms, 72 k-points, 3 steps): 6.6 min on 16 vCPUs (AMD EPYC).", "VASP, MS2 single point with band energies (12 atoms, 36 k-points, bands at 152 k-points): 14 min on 16 vCPUs (AMD EPYC).", "Together these used 6.3 vCPU-hours."]}}